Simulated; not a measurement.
{"formula": "ScRhIrZn", "space_group": "Pmmm", "property": "electric field gradients and quadrupole couplings", "method": {"name": "r²SCAN", "program": "dft", "known_error": "These runs use's own PAW data, which differ from the ground state's."}, "notes": ["The gradients are for atoms at rest. Vzz is the tensor's principal value of largest size. A coupling is the size of eQVzz/h, for the isotope's tabulated quadrupole moment Q (Stone, IAEA, INDC(NDS)-0833, 2021).", "Spin–orbit coupling is left out, which can move the gradients at and beside Ir. In our tests it moved some heavy elements' by next to nothing, and Bi's in Bi₂Se₃ by over half."], "caution": "Some of these results are doubtful; see the notes after them.", "values": {"sites": {"Sc": {"Vzz_1e21_V_per_m2": 1.35, "asymmetry": 0.89, "isotope": "45Sc", "quadrupole_coupling_size_MHz": 7.19, "highest_NQR_line_MHz": 1.41}, "Rh": {"Vzz_1e21_V_per_m2": -8.61, "asymmetry": 0.48}, "Ir": {"Vzz_1e21_V_per_m2": -14.9, "asymmetry": 0.22, "Vzz_axis": "along b", "isotope": "191Ir", "quadrupole_coupling_size_MHz": 293, "highest_NQR_line_MHz": 148}, "Zn": {"Vzz_1e21_V_per_m2": -1.65, "asymmetry": 0.19, "isotope": "67Zn", "quadrupole_coupling_size_MHz": 4.86, "highest_NQR_line_MHz": 1.45}}}, "structure": {"cell": {"a": 3.216, "b": 4.251, "c": 4.331}, "sites": [["Sc", "1a", 0, 0, 0], ["Rh", "1f", 0.5, 0.5, 0], ["Ir", "1d", 0.5, 0, 0.5], ["Zn", "1g", 0, 0.5, 0.5]], "relaxed_in": "r²SCAN", "starting_structure": "a calculated one from the Alexandria database"}, "ground_state": {"method": "r²SCAN", "program": "dft", "energy_above_hull_meV_per_atom": 31, "magnetic_order": "none"}, "notes_on_the_results": {"notes": ["By Löwdin's projections in the DFT code, Ir's d orbitals hold 8.31 electrons, and dxy + dx²−y² − (dxz + dyz)/2 − dz² is −0.09, with z along the axis of Vzz. These counts move charge from anions to cations, so they compare only between sites with like neighbours, and to about 0.03 electron. A positive imbalance makes Vzz more positive, but uneven p orbitals, which aren't counted, often outweigh it.", "The gradient at Ir is less sure than the known error says.", "At Sc, Rh and Zn, a coarser mesh of k-points may change the gradient by up to a quarter, or by 0.04 × 10²¹ V/m² where it is small.", "Where the asymmetry is near 1, Vzz's sign and axis say little."]}, "run_times": {"this_property": ["r²SCAN single point with electric field gradients (4 atoms, 16,224 k-points): 2.3 min on 4 vCPUs (Intel Xeon).", "r²SCAN single point with electric field gradients on a coarser k-mesh as a check (4 atoms, 6,552 k-points): 84 s on 4 vCPUs (Intel Xeon).", "r²SCAN single point (4 atoms, 3,388 k-points): 41 s on 4 vCPUs (AMD EPYC).", "Together these used 18 vCPU-minutes."]}}